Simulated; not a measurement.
{"formula": "Na2VF5", "space_group": "C2/c", "property": "altermagnetism and spin splitting", "method": {"name": "r²SCAN+U (U = 1 eV on V)", "program": "dft", "known_error": "Its classing of a given order agreed with a second analysis for all 137 antiferromagnets in our tests, and r²SCAN overstated the largest splitting by 40% in the one metal that we set against photoemission (Yang et al., arXiv:2405.12575)."}, "notes": ["These values belong to the calculated collinear order, which may well not be the real one, and another order would have others.", "In the calculated order, spins are opposed in all of the V–V pairs at 3.72 Å and in none at 5.37 Å. The real crystal's pattern can be another.", "The remaining notes are on the crystal's structure and ground state.", "In our tests on five chlorides and bromides, the gap in r²SCAN with a U was up to 1.5 eV too narrow. We have tested no fluoride, whose gap may be several eV too narrow.", "r²SCAN+U can choose the wrong magnetic order, or give one to a crystal that really has none."], "caution": "Some of these results are doubtful; see the notes after them.", "structure": {"cell": {"a": 11.546, "b": 5.366, "c": 7.445, "beta": 113.45}, "sites": [["Na", "8f", 0.1403, 0.4928, 0.2625], ["V", "4a", 0, 0, 0], ["F", "4e", 0, 0.1558, 0.25], ["F", "8f", 0.0733, 0.305, 0.9634], ["F", "8f", 0.1636, 0.1411, 0.6348]], "relaxed_in": "r²SCAN+U (U = 1 eV on V)", "starting_structure": "a calculated one from the Alexandria database"}, "values": {"is_altermagnet": true, "largest_spin_moment_within_a_sphere_μB": 1.52, "wave_type": "d", "mean_splitting_in_the_top_1_eV_of_filled_states_eV": 0.007, "mean_splitting_in_the_bottom_1_eV_of_empty_states_eV": 0.008, "largest_splitting_in_those_filled_states_eV": 0.034, "is_clearly_below_other_sorts_of_order": false, "best_other_order_less_best_altermagnet_meV_per_magnetic_atom": 0.0}, "ground_state": {"method": "r²SCAN+U", "program": "dft", "energy_above_hull_meV_per_atom": 2, "magnetic_order": "antiferromagnetic"}, "notes_on_the_results": {"notes": ["It is an altermagnet, of d-wave type. No translation or inversion takes one spin's atoms to the other's, but a twofold rotation does. So the two spins' bands are split, with a sign that changes across two surfaces through Γ. Of the orders that were searched, the best that isn't an altermagnet lies within 0.5 meV per V of it, which is too close to rank. That compares the best order of each sort on the structure and k-points of the search's rougher runs, and so leaves out what each gains by relaxing. An order that alternates from cell to cell is no altermagnet. For each of the 5 distinct ways to double the cell, the one that is most like this order was also run, with no atom moved from this order's own relaxed structure. The lowest of those, which alternates across the (100) planes, lies within 0.5 meV per V of it, which is too close to rank. The energy that is given for the best other order counts the lowest of the doubled cells too.", "The splittings leave out spin–orbit coupling, and are between each band and the same band of the other spin at its k-point. A mean splitting is over a mesh of 1,009 k-points that is skewed to keep off the planes where symmetry allows no splitting. The largest splitting found in the top 1 eV of the filled states is 0.034 eV, between −0.03 and 0.00 eV from the valence top, at the zone-boundary point k = (0.5, 0.5, −0.5). Bands are paired in order of energy, which understates a splitting where they cross. Here k is in the reciprocal axes of the conventional cell."]}, "run_times": {"this_property": ["r²SCAN+U single point with band energies (16 atoms, 200 k-points, bands at 504 k-points, spin-polarised): 55 s on 16 vCPUs (Intel Xeon).", "r²SCAN+U single point, 6 runs (spin-polarised): from 24 s (16 atoms, 120 k-points) to 47 s (32 atoms, 60 k-points) on 16 vCPUs (Intel Xeon), summing to 3.2 min.", "Together these used 66 vCPU-minutes."]}}